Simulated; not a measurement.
{"material": "In(101) on B-ended TaB₂(0001) (aluminium diboride structure)", "family": "metal films on borides", "design": {"metal": "In(101)", "substrate": "TaB2(0001):B"}, "interface": "In(101) on B-ended TaB₂(0001) (aluminium diboride structure)", "metal_structure": "body-centred tetragonal", "model": "A clean film on a clean face, at 0 K. It is strained to a common cell with at least six of its atoms to a layer, and never to a smaller one or a multiple of that, even where the two lattices match, so it usually meets the face at many different sites. The work of adhesion is the work to part them, or twice the metal's surface energy if that is less. The contact angle follows from it by the Young–Dupré equation.", "method": "r²SCAN+rVV10 with PAW at 450 eV, in the DFT code. The learned potential PET-MAD searched for the face's reconstruction and the film's placing, and DFT relaxed the lowest that it found, with the ceramic's lower half held and the film's outer layers rigid. There is no dipole correction. Each material's crystal and surface energy, and an insulator's band edges, were calculated once beforehand, and aren't among this design's timed runs.", "check_against_measurements": {"summary": "The work of adhesion was compared with published wetting, mostly read at second hand (Samsonov 1973, Passerone 2006 and 2007, and others). Nearly all is of liquid drops, whose works were divided by 0.78, the median ratio of the liquids' measured tensions to the calculated surface energies. On 18 pairs, changes were 1.21 J/m² off, against 1.36 for predicting none. All 18 were calculated to wet fully, though 13 were measured at over 90°, perhaps on oxidised faces. Each value is then twice the metal's surface energy, whatever the substrate. With one disputed pair, Cu on TiB₂, the method is no better than predicting no change. The height is unchecked. Those pairs are all on TiB₂, ZrB₂ and HfB₂, so the other borides are unchecked, as are films of Sb, Bi and compounds.", "properties": {"work of adhesion": {"bar": "missed, with an error in a change of 1.21 J/m² where at most 0.45 was allowed, and 55% of signs right where 80% were needed", "least_change_taken_as_resolved": "1.3 J/m²"}}}, "work_of_adhesion_J_per_m2": 1.03, "work_to_part_J_per_m2": 1.7, "work_to_part_before_sides_relax_J_per_m2": 1.77, "work_to_part_by_PET_MAD_J_per_m2": 0.91, "contact_angle_degrees": 0, "metal_surface_energy_J_per_m2": 0.52, "ceramic_surface_energy_mean_of_both_faces_J_per_m2": 2.98, "first_layer_above_highest_ceramic_atom_angstrom": 2.42, "first_layer_to_nearest_ceramic_atom": {"In–B": {"least_angstrom": 2.47, "mean_angstrom": 2.56}, "In–Ta": {"least_angstrom": 3.86, "mean_angstrom": 4.28}}, "area_angstrom2": 74.2, "film_principal_strains": [0.0319, -0.0533], "angle_as_laid_between_film_shortest_in_plane_bond_and_face_shortest_repeat_degrees": 19.1, "k_mesh": [3, 3, 1], "structure_relaxed_by_PET_MAD": {"cell_angstrom": [[6.173, 5.346, 0.0], [-4.629, 8.018, 0.0], [0.0, 0.0, 29.942]], "elements": ["B", "B", "B", "B", "B", "B", "B", "B", "B", "B", "B", "B", "B", "B", "B", "B", "B", "B", "Ta", "Ta", "Ta", "Ta", "Ta", "Ta", "Ta", "Ta", "Ta", "B", "B", "B", "B", "B", "B", "B", "B", "B", "B", "B", "B", "B", "B", "B", "B", "B", "B", "Ta", "Ta", "Ta", "Ta", "Ta", "Ta", "Ta", "Ta", "Ta", "B", "B", "B", "B", "B", "B", "B", "B", "B", "B", "B", "B", "B", "B", "B", "B", "B", "B", "Ta", "Ta", "Ta", "Ta", "Ta", "Ta", "Ta", "Ta", "Ta", "In", "In", "In", "In", "In", "In", "In", "In", "In", "In", "In", "In", "In", "In", "In", "In", "In", "In", "In", "In", "In", "In", "In", "In", "In", "In", "In", "In", "In", "In", "In", "In"], "positions_angstrom": [[3.087, 8.904, 13.668], [-1.544, 6.241, 13.652], [0.002, 8.901, 13.674], [4.631, 6.231, 13.668], [0.01, 3.566, 13.664], [1.54, 6.227, 13.668], [1.544, 11.586, 13.677], [-3.079, 8.92, 13.652], [3.093, 3.564, 13.678], [-1.544, 4.454, 13.673], [-0.004, 7.117, 13.653], [1.549, 9.795, 13.676], [0.01, 1.789, 13.665], [1.538, 4.454, 13.663], [3.092, 7.132, 13.67], [-3.084, 7.132, 13.672], [-1.538, 9.796, 13.661], [4.636, 4.458, 13.672], [-3.09, 5.345, 12.004], [-1.545, 8.02, 11.951], [0.002, 10.691, 12.005], [-1.538, 2.671, 12.004], [-0.009, 5.349, 11.988], [1.534, 8.016, 11.998], [0.008, 0.004, 11.995], [1.552, 2.673, 11.989], [3.08, 5.348, 12.006], [3.085, 8.909, 10.336], [-1.546, 6.233, 10.326], [0.004, 8.914, 10.329], [4.628, 6.237, 10.336], [-0.001, 3.565, 10.332], [1.545, 6.236, 10.333], [1.54, 11.582, 10.335], [-3.09, 8.913, 10.325], [3.088, 3.568, 10.334], [-1.546, 4.452, 10.333], [0.003, 7.126, 10.325], [1.545, 9.801, 10.335], [-0.002, 1.784, 10.332], [1.544, 4.456, 10.331], [3.086, 7.128, 10.336], [-3.09, 7.125, 10.328], [-1.541, 9.806, 10.325], [4.63, 4.456, 10.336], [-3.086, 5.346, 8.665], [-1.543, 8.018, 8.665], [0.0, 10.691, 8.665], [-1.543, 2.673, 8.665], [0.0, 5.346, 8.665], [1.543, 8.018, 8.665], [0.0, 0.0, 8.665], [1.543, 2.673, 8.665], [3.086, 5.346, 8.665], [3.085, 8.909, 7.003], [-1.544, 6.236, 7.003], [-0.001, 8.909, 7.003], [4.628, 6.236, 7.003], [-0.001, 3.563, 7.003], [1.542, 6.236, 7.003], [1.542, 11.582, 7.003], [-3.087, 8.909, 7.003], [3.085, 3.563, 7.003], [-1.542, 4.455, 7.002], [0.001, 7.128, 7.002], [1.544, 9.801, 7.002], [0.001, 1.782, 7.002], [1.544, 4.455, 7.002], [3.087, 7.128, 7.002], [-3.086, 7.128, 7.002], [-1.542, 9.801, 7.002], [4.63, 4.455, 7.002], [3.086, 10.691, 5.5], [-1.543, 8.018, 5.5], [-0.0, 10.691, 5.5], [4.629, 8.018, 5.5], [-0.0, 5.345, 5.5], [1.543, 8.018, 5.5], [6.172, 5.345, 5.5], [1.543, 2.673, 5.5], [3.086, 5.345, 5.5], [0.538, 2.231, 16.071], [1.025, 5.708, 16.077], [-1.508, 7.997, 15.651], [3.846, 6.69, 16.103], [1.42, 9.202, 16.113], [-1.318, 11.455, 16.136], [-1.754, 4.551, 16.124], [1.681, 12.341, 16.098], [-1.508, 3.519, 19.068], [-1.137, 6.903, 18.735], [-3.6, 9.205, 19.02], [1.762, 7.84, 18.95], [-0.699, 10.182, 18.935], [1.385, 4.533, 19.082], [2.187, 11.216, 19.04], [-0.33, 13.534, 19.034], [-0.893, 1.827, 21.743], [-0.507, 5.168, 21.743], [-3.015, 7.507, 21.743], [2.386, 6.17, 21.743], [-0.122, 8.509, 21.743], [-2.629, 10.848, 21.743], [2.772, 9.511, 21.743], [0.264, 11.85, 21.743], [0.131, 3.459, 24.442], [0.517, 6.8, 24.442], [-1.99, 9.138, 24.442], [3.41, 7.802, 24.442], [0.903, 10.141, 24.442], [-1.605, 12.479, 24.442], [-2.376, 5.798, 24.442], [1.289, 13.482, 24.442]]}, "structure_relaxed_by_DFT": {"cell_angstrom": [[6.173, 5.346, 0.0], [-4.629, 8.018, 0.0], [0.0, 0.0, 29.942]], "elements": ["B", "B", "B", "B", "B", "B", "B", "B", "B", "B", "B", "B", "B", "B", "B", "B", "B", "B", "Ta", "Ta", "Ta", "Ta", "Ta", "Ta", "Ta", "Ta", "Ta", "B", "B", "B", "B", "B", "B", "B", "B", "B", "B", "B", "B", "B", "B", "B", "B", "B", "B", "Ta", "Ta", "Ta", "Ta", "Ta", "Ta", "Ta", "Ta", "Ta", "B", "B", "B", "B", "B", "B", "B", "B", "B", "B", "B", "B", "B", "B", "B", "B", "B", "B", "Ta", "Ta", "Ta", "Ta", "Ta", "Ta", "Ta", "Ta", "Ta", "In", "In", "In", "In", "In", "In", "In", "In", "In", "In", "In", "In", "In", "In", "In", "In", "In", "In", "In", "In", "In", "In", "In", "In", "In", "In", "In", "In", "In", "In", "In", "In"], "positions_angstrom": [[3.084, 8.902, 13.62], [-1.544, 6.245, 13.595], [-0.006, 8.901, 13.61], [4.63, 6.229, 13.612], [0.009, 3.563, 13.613], [1.534, 6.229, 13.618], [1.545, 11.592, 13.618], [-3.078, 8.91, 13.593], [3.089, 3.56, 13.622], [-1.542, 4.456, 13.618], [-0.008, 7.125, 13.594], [1.543, 9.793, 13.619], [0.012, 1.785, 13.612], [1.534, 4.453, 13.606], [3.088, 7.129, 13.62], [-3.08, 7.134, 13.611], [-1.543, 9.793, 13.604], [4.634, 4.46, 13.615], [-3.088, 5.341, 11.966], [-1.543, 8.019, 11.906], [0.002, 10.694, 11.963], [-1.541, 2.669, 11.964], [-0.004, 5.346, 11.946], [1.539, 8.017, 11.952], [0.005, 0.001, 11.945], [1.549, 2.673, 11.946], [3.083, 5.345, 11.962], [3.088, 8.907, 10.321], [-1.544, 6.233, 10.312], [0.005, 8.91, 10.314], [4.63, 6.236, 10.32], [0.0, 3.564, 10.317], [1.546, 6.234, 10.316], [1.543, 11.58, 10.319], [-3.087, 8.911, 10.309], [3.09, 3.565, 10.317], [-1.547, 4.453, 10.318], [0.001, 7.126, 10.311], [1.544, 9.799, 10.32], [-0.002, 1.784, 10.316], [1.542, 4.454, 10.315], [3.086, 7.127, 10.321], [-3.09, 7.126, 10.314], [-1.542, 9.804, 10.312], [4.629, 4.455, 10.321], [-3.086, 5.346, 8.665], [-1.543, 8.018, 8.665], [0.0, 10.691, 8.665], [-1.543, 2.673, 8.665], [0.0, 5.346, 8.665], [1.543, 8.018, 8.665], [0.0, 0.0, 8.665], [1.543, 2.673, 8.665], [3.086, 5.346, 8.665], [3.085, 8.909, 7.003], [-1.544, 6.236, 7.003], [-0.001, 8.909, 7.003], [4.628, 6.236, 7.003], [-0.001, 3.563, 7.003], [1.542, 6.236, 7.003], [1.542, 11.582, 7.003], [-3.087, 8.909, 7.003], [3.085, 3.563, 7.003], [-1.542, 4.455, 7.002], [0.001, 7.128, 7.002], [1.544, 9.801, 7.002], [0.001, 1.782, 7.002], [1.544, 4.455, 7.002], [3.087, 7.128, 7.002], [-3.086, 7.128, 7.002], [-1.542, 9.801, 7.002], [4.63, 4.455, 7.002], [3.086, 10.691, 5.5], [-1.543, 8.018, 5.5], [-0.0, 10.691, 5.5], [4.629, 8.018, 5.5], [-0.0, 5.345, 5.5], [1.543, 8.018, 5.5], [6.172, 5.345, 5.5], [1.543, 2.673, 5.5], [3.086, 5.345, 5.5], [0.568, 2.077, 16.064], [1.076, 5.696, 16.056], [-1.47, 7.944, 15.765], [3.886, 6.639, 16.076], [1.431, 9.223, 16.078], [-1.335, 11.41, 16.103], [-1.7, 4.522, 16.083], [1.687, 12.254, 16.078], [-1.507, 3.517, 19.004], [-1.115, 6.832, 18.891], [-3.58, 9.15, 19.024], [1.802, 7.742, 18.842], [-0.684, 10.118, 18.904], [1.42, 4.47, 18.989], [2.191, 11.161, 18.999], [-0.286, 13.482, 18.989], [-0.912, 1.88, 21.726], [-0.526, 5.221, 21.726], [-3.034, 7.56, 21.726], [2.367, 6.223, 21.726], [-0.14, 8.562, 21.726], [-2.648, 10.9, 21.726], [2.753, 9.564, 21.726], [0.246, 11.903, 21.726], [0.113, 3.512, 24.425], [0.498, 6.852, 24.425], [-2.009, 9.191, 24.425], [3.392, 7.855, 24.425], [0.884, 10.193, 24.425], [-1.623, 12.532, 24.425], [-2.395, 5.85, 24.425], [1.27, 13.534, 24.425]]}, "work_of_adhesion_is_capped": "The calculated work to part is larger than the metal's own work of cohesion, so the work of adhesion is the latter. The work to part is the interface's, and a margin of under about 0.1 J/m² doesn't settle which would break first.", "run_times": ["search of a film's placings with PET-MAD (113 atoms): 63 s on 16 vCPUs (AMD EPYC).", "r²SCAN+rVV10 relaxation of a slab, 5 runs (32 to 113 atoms): 30 to 433 s each on 16 vCPUs (AMD EPYC, Intel Xeon)."]}